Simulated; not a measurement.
{"formula": "Cs3Ce2YSe6", "space_group": "C2/m", "property": "refractive index and optical absorption", "method": {"name": "r²SCAN+rVV10 by independent particles, moved to HSE06's gap, without excitons, local fields, phonons or spin–orbit coupling", "program": "dft", "known_error": "We have no test on magnets, and in our tests on 54 other crystals with direct gaps over 1.2 eV, it missed the refractive index measured below the gap by 3% on average."}, "notes": ["Spin–orbit coupling, which is left out, splits a partly filled f shell, and may change the gap and this spectrum markedly.", "The onsets share the error of HSE06's gap. We have no test on such magnets, and in our tests on 44 magnetic insulators of 3d metals HSE06 missed the measured gap by 0.7 eV on average.", "Coordinates of k are in the reciprocal axes of the conventional cell.", "The remaining notes are on the crystal's structure and ground state.", "r²SCAN leaves the 4f electron of trivalent Ce at the Fermi level, which can make an insulator a metal. A partly filled 4f shell has several states in r²SCAN, and a calculation can end in one that is up to 0.1 eV per atom above the lowest.", "r²SCAN+rVV10 can choose the wrong magnetic order, or give one to a crystal that really has none."], "caution": "Some of these results are doubtful; see the notes after them.", "values": {"refractive_index_at_long_wavelengths": 2.07, "electronic_permittivity": 4.26, "refractive_index_at_589_nm": 2.13, "refractive_index_at_589_nm_by_polarisation": {"perpendicular to the ab plane": 2.08, "along b": 2.15, "along a": 2.15}, "birefringence_at_long_wavelengths": 0.063, "birefringence_at_589_nm": 0.074, "abbe_number": 24, "onset_of_direct_absorption_at_1_per_μm_eV": 3.24, "onset_above_band_gap_eV": 0.41, "onset_of_direct_absorption_at_10_per_μm_eV": 5.02, "direct_absorption_at_589_nm_per_μm": 0, "efficiency_of_an_ideal_solar_cell_0.5_μm_thick_by_direct_absorption_percent": 1.7}, "structure": {"cell": {"a": 7.526, "b": 13.034, "c": 8.682, "beta": 106.8}, "sites": [["Cs", "2a", 0, 0, 0], ["Cs", "4g", 0, 0.3313, 0], ["Ce", "4h", 0, 0.1665, 0.5], ["Y", "2d", 0, 0.5, 0.5], ["Se", "4i", 0.2395, 0, 0.6905], ["Se", "8j", 0.2252, 0.338, 0.6894]], "relaxed_in": "r²SCAN+rVV10", "starting_structure": "a calculated one from the Alexandria database"}, "ground_state": {"method": "r²SCAN+rVV10", "program": "dft", "energy_above_hull_meV_per_atom": 3, "magnetic_order": "antiferromagnetic", "kind_of_order_is_decided_in_this_method": false}, "notes_on_the_results": {"notes": ["Every transition is moved up by 2.20 eV, which makes the least direct gap 3.09 eV, as in HSE06. The band gap in HSE06 is 2.83 eV, and without phonons nothing is absorbed between the two.", "The transition across r²SCAN+rVV10's least direct gap, at the zone-boundary point k = (0, 1, 0), is weak: its Kane energy 2|p|²/m is 0.01 eV, as a mean over polarisations. The first transition at that point whose mean Kane energy is 1 eV or more lies 1.90 eV higher.", "Some polarisation reaches 1 per μm at 3.23 eV, but from 3.97 to 4.87 eV none does, and only at 4.91 eV do they all. The first polarisation lies along a and the last nearly perpendicular to the ab plane, 84° apart. In between, the strongest absorption falls back to 0.28 per μm, at 4.77 eV.", "Up to 10 eV, the mean ε₂, smoothed by 0.1 eV, has peaks of 6.0 at 6.0 eV and 8.7 at 8.8 eV.", "Sunlight (AM1.5G) offers 2.9 mA/cm² above the band gap of 2.83 eV, of which a film 500 nm thick on a mirror, with no reflection at its front, absorbs 0.7 by direct transitions. With only the radiative loss of a perfect absorber with that gap, a film's efficiency would be 1.7%. That is as uncertain as the absorption near the edge.", "The shift exceeds the gap that it corrects, so the strength of the absorption near the edge is uncertain. Where that absorption is strong, the index is uncertain too, even at long wavelengths. In a magnet one shift for all transitions is crude, and those within an ion's own shell, which colour many such crystals, are missing. r²SCAN+rVV10 misplaces the f levels of Ce, so the transitions from or to them are unreliable.", "A weaker band lies below the main absorption, and the onset at 1 per μm may be either's.", "The remaining notes are on the crystal's structure and ground state.", "The magnetic order is undecided, since the lowest states are too close to rank with confidence.", "The gap depends on the order: in r²SCAN+rVV10 and on the same k-points, another state, with a net moment of 2.0 μB per formula unit, has a gap that is 0.09 eV narrower.", "Beside the open 4f shell of trivalent Ce, the gap in r²SCAN+rVV10 usually opens at the 4f levels, and one of this size was typically a third of HSE06's in our tests."]}, "run_times": {"this_property": ["HSE06 single point with band energies (12 atoms, 3×3×3 k-mesh, bands at 6 k-points, spin-polarised): 8.1 min on 16 vCPUs (Intel Xeon).", "r²SCAN+rVV10 single point with independent-particle optics, 2 runs (12 atoms, 100 k-points, spin-polarised): 2.4 min (1 k-point for the optics, 50 empty bands) and 26 min (99 empty bands, k·p interpolation between the k-points) on 16 vCPUs (Intel Xeon).", "Together these used 9.7 vCPU-hours."]}}